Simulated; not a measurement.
{"formula": "Zn2SnO4", "space_group": "P4_122", "property": "a dopant's or impurity's charge states, levels and formation energy", "of": {"defect": "interstitial H"}, "series": ["Guests between the atoms in Zn2SnO4 (P4_122)", "H between the atoms in different crystals"], "results": {"r²SCAN": {"method": {"name": "r²SCAN supercell at one k-point, searched from several starting structures in PBEsol, corrected for its size, and set against HSE06's band edges, with the energies of the states that are stable or nearly so from a larger supercell of 280 atoms", "program": "VASP 6.6.1 for the supercells and the alignment of the band edges, and our DFT code for the host's permittivities, gap in HSE06 and competing phases, with our own scripts for the search, the relaxations and the size correction", "known_error": "As it's run here, 10 levels of interstitial hydrogen were 0.07 eV from measured ones on average, or 25% of their mean depth, and mostly too deep. The tests of the method as it's run here weren't blind: the calculation, and our rules for which values count, were refined after results on those cases had been seen, though nothing was fitted to them. With earlier builds and no larger supercell, a blind test passed our mark on hydrogen in eight semiconductors, whose depths were 0.07 eV from measured ones on average (17% of the mean depth). In wide gaps hydrogen came out deep where a shallow state is also seen. Formation energies were checked only for 8 interstitial 3d metals in Si, and were 0.43 eV (16%) from measured ones on average, and mostly too low.", "formation_energies": "They are VASP's, all lowered by 0.08 eV, which is our DFT code's difference from it on single points at a charge of +1, each with its own elements. That is because VASP's PAW files here are lighter."}, "values": {"host_band_gap_in_HSE06_eV": 3.27, "stable_charges": [1, 0], "transition_levels": [{"charges": "+1/0", "rests_on": "a hydrogen-like model with r²SCAN's band mass", "above_valence_band_eV": 3.24, "below_conduction_band_eV": 0.03, "kind": "shallow donor"}], "formation_energy_with_fermi_level_at_valence_band_top_eV": {"+1": -1.74, "0": 1.5}, "formation_energy_with_fermi_level_in_mid_gap_eV": -0.1, "growth_for_these_energies": {"favours_the_defect": "most", "chemical_potentials_from_elements_at_0_K_eV": {"H": -0.71}, "in_equilibrium_with": ["H₂ gas at 1000 K and 1 bar"]}}, "bader_charges": {"method": "Bader's partition of r²SCAN's density in our DFT code, on VASP's structures and spins, in units of e. They are usually much smaller than formal charges.", "by_the_cell's_charge": {"+1": {"guest": 0.6, "nearest_neighbours": [{"element": "O", "count": 1, "mean_charge": -1.28, "in_the_perfect_crystal": -1.3}]}}}, "second_code": {"method": "Our DFT code repeated the stable states in r²SCAN as single points on VASP's structures and spins, with its own PAW files and its own energies of the elements. It then searched each for a lower electronic state, with the spin free and the atoms held. The structures, the band edges, any change in a larger supercell and any hydrogen-like estimate are taken from the first calculation, so those aren't checked.", "formation_energy_from_the_elements_in_mid_gap": {"VASP_eV": -0.74, "dft_eV": -0.81, "difference_as_percent": -10.3}, "search_by_charge": {"+1": "It found no state more than 0.05 eV lower."}}}, "HSE06": {"method": {"name": "HSE06 supercell at one k-point, with the atoms relaxed from where r²SCAN left them after a search in PBEsol, and corrected for its size, with r²SCAN's changes of energy in a larger supercell of 280 atoms", "program": "Our DFT code, after the semilocal runs in VASP 6.6.1, with our own scripts for the search, the relaxations and the size correction", "known_error": "As it's run here, 10 levels of interstitial hydrogen were 0.06 eV from measured ones on average, or 23% of their mean depth. The tests of the method as it's run here weren't blind: the calculation, and our rules for which values count, were refined after results on those cases had been seen, though nothing was fitted to them. With an earlier build of VASP, no larger supercell and the atoms held, a blind test passed our mark on hydrogen in eight semiconductors, whose depths were 0.09 eV from measured ones on average (20% of the mean depth). In wide gaps hydrogen came out deep where a shallow state is also seen."}, "values": {"host_band_gap_eV": 3.31, "stable_charges": [1, 0], "transition_levels": [{"charges": "+1/0", "rests_on": "a hydrogen-like model with r²SCAN's band mass", "above_valence_band_eV": 3.28, "below_conduction_band_eV": 0.03, "kind": "shallow donor"}]}}, "DD-RSH-CAM": {"method": {"name": "DD-RSH-CAM supercell at one k-point, with the atoms relaxed from where r²SCAN left them after a search in PBEsol, and corrected for its size, with r²SCAN's changes of energy in a larger supercell of 280 atoms", "program": "Our DFT code, after the semilocal runs in VASP 6.6.1, with our own scripts for the search, the relaxations and the size correction", "known_error": "As it's run here, 10 levels of interstitial hydrogen were 0.18 eV from measured ones on average, or 67% of their mean depth, and mostly too deep. We count that as a miss. The tests of the method as it's run here weren't blind: the calculation, and our rules for which values count, were refined after results on those cases had been seen, though nothing was fitted to them. With an earlier build of VASP, no larger supercell and the atoms held, a blind test passed our mark on hydrogen in eight semiconductors, whose depths were 0.13 eV from measured ones on average (29% of the mean depth). In wide gaps hydrogen came out deep where a shallow state is also seen."}, "values": {"host_band_gap_eV": 4.78, "stable_charges": [1, 0], "transition_levels": [{"charges": "+1/0", "rests_on": "a hydrogen-like model with r²SCAN's band mass", "above_valence_band_eV": 4.75, "below_conduction_band_eV": 0.03, "kind": "shallow donor"}]}}}, "agreement": "The functionals r²SCAN, HSE06 and DD-RSH-CAM agree that this defect can turn positive (a donor level), and that it is stable at a charge of +1 and 0. A level counts here however deep it is, and needn't dope the crystal. The one level that can be compared is (+1/0): r²SCAN, HSE06 and DD-RSH-CAM make it shallow by the same hydrogen-like model, and differ by under 1% of the gap. These results aren't independent: the hybrids start from r²SCAN's structures and spins, or from each other's, and try no other charge, and r²SCAN takes HSE06's band edges.", "formation_energy_from_the_elements_in_mid_gap": {"about": "The guest comes from its element at 0 K, and any atom that it replaces returns to its own, so no compound limits their chemical potentials. The Fermi level is in the middle of HSE06's gap, and each method has its own lowest charge there. The elements have r²SCAN's structures and magnetic orders in each method, but for weak moments and moves worth under 0.05 eV, and any change that r²SCAN found in a larger supercell is added in each. Unless it's noted otherwise, the r²SCAN and rev-vdW-DF2 values are VASP's, shifted by our DFT code's difference from it on single points in r²SCAN. The HSE06 value comes from the same code and supercells as its levels, with no dispersion forces. The rev-vdW-DF2 value comes from single points in VASP on r²SCAN's structures and spins, at each charge within 0.5 eV of the lowest in r²SCAN. HSE06's and rev-vdW-DF2's formation energies haven't been checked against measurements.", "r²SCAN": {"program": "VASP, shifted towards our DFT code", "charge": 1, "energy_eV": -0.81}, "HSE06": {"program": "our DFT code", "charge": 1, "energy_eV": -0.87, "by_charge_with_fermi_level_at_valence_band_top_eV": {"+1": -2.52}}, "rev-vdW-DF2": {"program": "VASP, shifted towards our DFT code", "charge": 1, "energy_eV": -0.74}, "agreement": {"on_the_sign": "they agree", "spread_eV": 0.13, "spread_as_percent_of_the_mean_size": 16}}, "explaining_quantities": {"about": "These are for the first supercell, and the charges that came out stable, except those whose energy is only an estimate. Each functional relaxes from the last one's structure, and stops once it's predicted to gain under 8 meV more (16 in r²SCAN, after its first step), so distances may be a few hundredths of an Å off its own minimum, or still the last one's. One k-point can split bonds that should be equal, by as much as 6% for a soft centre in a narrow gap, and so a splitting of that size doesn't show a real distortion. A guest's move off its site may be false too. Orbitals are Kohn–Sham ones at the supercell's one k-point, which misses the band edges, and count from that functional's own valence-band top with no correction for the cell's charge, so they aren't transition levels. The nearest atoms needn't all be bonded.", "host_band_edges_on_r²SCAN's_structure_with_the_mean_potentials_aligned": {"r²SCAN": {"valence_band_top_eV": 0.0, "conduction_band_bottom_eV": 2.01}, "HSE06": {"valence_band_top_eV": -0.96, "conduction_band_bottom_eV": 2.31}}, "host_static_permittivity_in_r²SCAN_principal_values": [10.9, 10.9, 10.9], "r²SCAN": {"moments_and_shares": "within VASP's atomic spheres", "by_charge": {"+1": {"nearest_atoms_Å": {"O": [0.99, 1.76], "Zn": [2.09, 2.32]}, "largest_move_of_a_host_atom_Å": 0.38, "the_cell's_moment_μB": 0, "highest_filled_orbital": {"eV": -0.07, "percent_on_the_guest": 0}, "lowest_empty_orbital": {"eV": 2.66, "percent_on_the_guest": 0}}}}, "HSE06": {"moments_and_shares": "Hirshfeld's and Voronoi's, in our DFT code", "by_charge": {"+1": {"nearest_atoms_Å": {"O": [0.98, 1.81], "Zn": [2.09, 2.31]}, "largest_move_of_a_host_atom_Å": 0.37, "the_cell's_moment_μB": 0, "highest_filled_orbital": {"eV": -0.05, "percent_on_the_guest": 0}, "lowest_empty_orbital": {"eV": 3.97, "percent_on_the_guest": 1}}}}, "DD-RSH-CAM": {"moments_and_shares": "Hirshfeld's and Voronoi's, in our DFT code", "by_charge": {"+1": {"nearest_atoms_Å": {"O": [0.97, 1.84], "Zn": [2.1, 2.29]}, "largest_move_of_a_host_atom_Å": 0.37, "the_cell's_moment_μB": 0, "highest_filled_orbital": {"eV": -0.04, "percent_on_the_guest": 0}, "lowest_empty_orbital": {"eV": 5.46, "percent_on_the_guest": 1}}}}}, "structure": {"host": {"relaxed_in": "r²SCAN", "relaxed_by": "our DFT code", "cell": {"a": 6.133, "c": 8.615}, "sites": [["Zn", "4a", 0, 0.225, 0], ["Zn", "4c", 0.2538, 0.2538, 0.375], ["Sn", "4b", 0.5, 0.2339, 0], ["O", "8d", 0.0103, 0.2554, 0.7561], ["O", "8d", 0.2574, 0.4776, 0.9901]], "starting_structure": "a calculated one from the Alexandria database"}, "defect_in_r²SCAN": {"supercell_vectors_Å": [[6.133, 6.133, -8.615], [6.133, -6.133, -8.615], [-6.133, 6.133, -8.615]], "the_16_nearest_atoms_from_the_guest_by_charge_Å": {"+1": [["O", -0.39, 0.45, 0.8], ["O", 1.05, -1.06, -0.94], ["Zn", 1.07, -1.22, 1.31], ["Zn", -2.26, 0.53, -0.08], ["Zn", 1.11, 0.53, -2.17], ["Sn", 1.0, 2.02, 1.1], ["O", -2.06, -1.12, -1.1], ["O", 1.13, 2.16, -0.96], ["Zn", -0.49, -2.44, -1.01], ["O", 2.43, 0.48, 1.22], ["O", -0.38, -2.62, 1.09], ["O", -2.07, 2.17, -1.14], ["O", -0.54, 0.52, -3.24], ["Zn", -0.43, 0.32, 3.45], ["O", 1.1, -0.98, 3.29], ["O", -0.41, 3.46, 1.06]]}}}, "notes": {"on all the methods": ["Charges from +1 to −1 were calculated, in a supercell of 112 atoms whose images lie 12.2 Å apart. There, at one mean-value k-point, away from Γ, VASP relaxed 40 defect structures with PBEsol, and then, with r²SCAN, the best at each charge that the defect held. A relaxation stops, often at its first step in the second functional, once it is predicted to gain under 4 meV more in the first or 8 meV in the second (16 after its first step), and that gain is counted. One that runs out of steps may have up to 50 meV left. The size correction (after Kumagai and Oba) uses a static permittivity of 10.9. Of the structures in PBEsol, 12 began from random places, at a charge of +1. Where PBEsol left other forms near the best there, the lowest few were relaxed in r²SCAN too. Last, two in PBEsol began from the best structure of a nearby charge. That stage found no clearly lower state that is counted. Since the first supercell's size can decide between close structures, one more of them, at a charge of +1, was relaxed in r²SCAN in a larger one too. No clearly lower state came of that.", "Only its likeliest places and some random ones were calculated, so a lower one may have been missed.", "Only the nearest neighbours are listed, so longer bonds may be left out.", "Every value leaves out spin–orbit coupling, which in r²SCAN hardly changes the host's gap.", "The host was relaxed with its symmetry kept. On a coarser k-mesh that both codes took, VASP's gap with the supercell's PAW files differs from our DFT code's in HSE06 by −0.052 eV (−1.6%), and in DD-RSH-CAM by −0.070 eV (−1.5%). The conduction-band bottom is set by our DFT code's gap, so depths below it from VASP's cells would change by as much against VASP's own.", "DD-RSH-CAM's share of exact exchange comes from the electronic permittivity in r²SCAN, and wasn't made self-consistent. Fitted to the screening in the random-phase approximation on r²SCAN's bands, its inverse range is 1.46 Å⁻¹.", "The search can still miss a lower structure. In 91 settled defects of a random sample, twelve further random starting structures at each charge that they held lowered the least energy at some Fermi level by over 0.1 eV in 11, in r²SCAN's first supercell. The median of those falls was 0.4 eV (17% of the gap), and the largest 1.9 eV. Counting unstable charges too, 27 of 424 states fell by over 0.1 eV. This record's values include no such further random structures.", "To scale any error here, 0.1 eV is 3.1% of this crystal's gap in HSE06. The tests and other runs of ours that the methods' notes cite mostly used earlier builds of the programs."], "on r²SCAN": ["Aligned by the mean electrostatic potential, HSE06's valence-band top lies 0.96 eV below r²SCAN's, and its conduction-band bottom 0.30 eV above r²SCAN's, whose gap is 2.01 eV with the supercell's settings. Unless it is said below, a deep level stays put while those edges move, so its depth changes by that edge's shift.", "With r²SCAN, VASP also relaxed the states that are stable or nearly so in a larger supercell, of 280 atoms whose images lie 16.2 Å apart, and corrected them likewise. That changed their energies by +0.01 eV at +1. The results include those changes, while the structures are the first cell's. Any other charge takes the change of the nearest one that was repeated. Counting from the valence-band top, the first cell alone gave (+1/0) shallow, about 0.028 eV from the conduction-band bottom by a hydrogen-like model.", "The level (+1/0) is shallow: no deeper state of its electron was found by a search that began in PBEsol, and a hydrogen-like model with a calculated band mass of 0.25 free-electron masses binds it by roughly 0.028 eV.", "At a charge of +1, it has 1 O at 0.99 Å.", "With the Fermi level at the valence-band top, the formation energy is 6.11 eV at a charge of −1. By these runs that charge is never stable, and in a larger cell the defect may not keep it.", "H₂ is taken as no richer than at 1000 K and 1 bar, and all else is at 0 K. With the Fermi level less than 1.74 eV above the valence-band top its energy is below zero, so it would form until it had pushed the Fermi level back.", "HSE06 often makes so wide a gap too narrow, by a few tenths of an eV or, in the widest, by over 2 eV, so levels may lie further from one edge or both than is given, and one just inside the true gap may be missed. The edges' error also passes into the formation energies of charged states, and of those with a shallow or localised carrier.", "The chemical potentials rest on energies at 0 K in r²SCAN, by our DFT code, of the elements, the host and any competing phases, each relaxed within its symmetry and searched for lower magnetic states in small cells. Those phases were picked from lists of known and predicted crystals by earlier calculations and learned potentials' estimates, so one may have been missed. Unmeasured cells that seem to be only the host with a little of the guest weren't counted."], "on HSE06": ["Our DFT code then relaxed the perfect cell and four of the defect's structures in HSE06, on the same lattice. The perfect cell's atoms moved by up to 0.02 Å, which gained 0.13 eV, and the defect's structures were given the same moves beforehand. The valence-band top and the gap of 3.31 eV are HSE06's by our DFT code for the crystal's own cell, whose atoms were relaxed likewise, but on a k-mesh and with its symmetry kept. That widened the gap by 0.04 eV.", "At each structure's end our DFT code searched for a lower electronic state, with the net spin free. The atoms were held in that search, so it can miss a state that is lower only once they have moved. For the states that count it found none more than 0.03 eV lower.", "With r²SCAN, VASP also relaxed the states that are stable or nearly so in a larger supercell, of 280 atoms whose images lie 16.2 Å apart, and corrected them likewise. That changed their energies by +0.01 eV at +1. HSE06 wasn't run in that cell, and its energies at those charges are given the same changes. Any other charge takes the change of the nearest one that was repeated.", "As the Fermi level rises through the gap, the defect's charge goes from +1 to 0. (+1/0) is shallow: no deeper state of its electron was found, and a hydrogen-like model with a calculated band mass of 0.25 free-electron masses binds it by roughly 0.028 eV. No negative state was found to be stable in the gap.", "Counting from the valence-band top, the study from r²SCAN's energies, in HSE06's gap of 3.27 eV on r²SCAN's structure, has (+1/0) shallow, about 0.028 eV from the conduction-band bottom by a hydrogen-like model.", "At a charge of +1, it has 1 O at 0.98 Å.", "The defect's own relaxation in HSE06 gained 0.02 eV at +1, 0.02 eV at 0 and 0.03 eV at −1.", "From H₂ gas at 1000 K and 1 bar, whatever else that would form, H⁺ costs −1.81 eV with the Fermi level at the valence-band top.", "These further numbers aren't settled. Another state at a charge of 0 isn't counted, since some of the charge is in a band. If it is counted, then by HSE06's own states, at +1, 0 and −1, (+1/0) lies 0.44 eV inside the conduction band. The energy of so spread an electron depends on the cell. At its one k-point, the perfect crystal's lowest empty level lies 0.71 eV above the conduction-band bottom, and the electron gains up to 0.10 eV by exchange with itself.", "A shallow level's depth isn't the hybrid's own, since the model takes the mass and permittivity that the study in r²SCAN used. HSE06 often makes so wide a gap too narrow, by a few tenths of an eV or, in the widest, by over 2 eV, so levels may lie further from one edge or both than is given, and one just inside the true gap may be missed."], "on DD-RSH-CAM": ["Our DFT code then relaxed the perfect cell and four of the defect's structures in DD-RSH-CAM, on the same lattice. The perfect cell's atoms moved by up to 0.04 Å, which gained 0.55 eV, and the defect's structures were given the same moves beforehand. The valence-band top and the gap of 4.78 eV are DD-RSH-CAM's by our DFT code for the crystal's own cell, whose atoms were relaxed likewise, but on a k-mesh and with its symmetry kept. That widened the gap by 0.08 eV. DD-RSH-CAM's share of exact exchange falls from 100% at short range to 24% at long range, which is the inverse of the crystal's electronic permittivity, and is half way between at 0.3 Å.", "At each structure's end our DFT code searched for a lower electronic state, with the net spin free. The atoms were held in that search, so it can miss a state that is lower only once they have moved. For the states that count it found none more than 0.03 eV lower.", "With r²SCAN, VASP also relaxed the states that are stable or nearly so in a larger supercell, of 280 atoms whose images lie 16.2 Å apart, and corrected them likewise. That changed their energies by +0.01 eV at +1. DD-RSH-CAM wasn't run in that cell, and its energies at those charges are given the same changes. Any other charge takes the change of the nearest one that was repeated.", "As the Fermi level rises through the gap, the defect's charge goes from +1 to 0. (+1/0) is shallow: no deeper state of its electron was found, and a hydrogen-like model with a calculated band mass of 0.25 free-electron masses binds it by roughly 0.028 eV. No negative state was found to be stable in the gap (though the crossing (+1/−1) lies only 0.47 eV inside the conduction band).", "Counting from the valence-band top, the study from r²SCAN's energies, in HSE06's gap of 3.3 eV, has (+1/0) shallow, about 0.028 eV from the conduction-band bottom by a hydrogen-like model.", "At a charge of +1, it has 1 O at 0.97 Å.", "The defect's own relaxation in DD-RSH-CAM gained 0.03 eV at +1, 0.04 eV at 0 and 0.04 eV at −1.", "From H₂ gas at 1000 K and 1 bar, whatever else that would form, H⁺ costs −3.03 eV with the Fermi level at the valence-band top.", "These further numbers aren't settled. Another state at a charge of 0 isn't counted, since some of the charge is in a band. If it is counted, then by DD-RSH-CAM's own states, at +1, 0 and −1, (+1/0) lies 0.15 eV inside the conduction band. The energy of so spread an electron depends on the cell. At its one k-point, the perfect crystal's lowest empty level lies 0.74 eV above the conduction-band bottom, and the electron gains up to 0.40 eV by exchange with itself.", "A shallow level's depth isn't the hybrid's own, since the model takes the mass and permittivity that the study in r²SCAN used. In our tests on oxides of Zn, Cd or main-group metals, DD-RSH-CAM's gap was usually wider than the measured one, in nine of them by 0.7 eV on average. So this gap may be too wide, and levels may lie nearer one edge or both than is given."]}, "run_times": ["HSE06 single point, with a search for lower states, in our DFT code (112 atoms): 980 s on 16 vCPUs (Intel Xeon).", "HSE06 relaxation, with a search for lower states, in our DFT code, 5 runs (112 to 113 atoms): 387 to 1,776 s each on 16 vCPUs (AMD EPYC, Intel Xeon).", "HSE06 band edges of the host in our DFT code (28 atoms): 30 s on 16 vCPUs (AMD EPYC).", "HSE06 relaxation of the host's own cell in our DFT code (28 atoms): 87 s on 8 vCPUs (AMD EPYC).", "HSE06 band edges of the host in our DFT code (28 atoms): 61 s on 8 vCPUs (AMD EPYC).", "DD-RSH-CAM single point, with a search for lower states, in our DFT code (112 atoms): 1,457 s on 16 vCPUs (Intel Xeon).", "DD-RSH-CAM relaxation, with a search for lower states, in our DFT code, 5 runs (112 to 113 atoms): 748 to 2,699 s each on 16 vCPUs (AMD EPYC, Intel Xeon).", "DD-RSH-CAM band edges of the host in our DFT code (28 atoms): 41 s on 16 vCPUs (AMD EPYC).", "DD-RSH-CAM relaxation of the host's own cell in our DFT code (28 atoms): 169 s on 8 vCPUs (Intel Xeon).", "DD-RSH-CAM band edges of the host in our DFT code (28 atoms): 123 s on 8 vCPUs (AMD EPYC).", "HSE06 single point of a reference in our DFT code (2 atoms): 5 s on 8 vCPUs (AMD EPYC).", "DD-RSH-CAM single point of a reference in our DFT code (2 atoms): 15 s on 8 vCPUs (Intel Xeon).", "r²SCAN single point, with a search for lower states, in our DFT code, 2 runs (112 to 113 atoms): 120 to 134 s each on 16 vCPUs (Intel Xeon).", "r²SCAN single point of a reference in our DFT code (2 atoms): 4 s on 8 vCPUs (AMD EPYC)."]}